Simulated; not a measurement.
{"formula": "Ca2MgAs2", "space_group": "Cmc2_1", "property": "point defect", "of": {"defect": "Nd on Ca's site", "site": ["Ca", "4a", 0, 0.2013, 0.3364]}, "method": {"name": "HSE06 supercell at one k-point, with the atoms held where r²SCAN+rVV10 left them after a search in PBEsol, and corrected for its size, with the 4f electrons of Nd held in the core, as many as Nd³⁺ has", "program": "VASP 6.6.1, with our DFT code for the band gap and the permittivities, and pydefect 0.10.1 for the correction", "known_error": "This sort of defect wasn't checked systematically, but donors' levels deeper than 0.1 eV were 0.3 eV from measured ones on average, and anion vacancies' 0.5 eV; any level at which the 4f shell of Nd gains or loses an electron is missing, and so is any charge that needs one."}, "notes": ["Charges from +1 to −3 were calculated, in a supercell of 50 atoms whose images lie 11.0 Å apart. There, at one mean-value k-point, away from Γ, VASP relaxed 21 defect structures with PBEsol, and then, with r²SCAN+rVV10, the best at each charge that the defect held. A relaxation stops, often at its first step in the second functional, once it is predicted to gain under 4 meV more in the first or 8 meV in the second, and that gain is counted. One that runs out of steps may have up to 50 meV left. The size correction (after Kumagai and Oba) uses a static permittivity of 14.3 to 15.1 by axis. Of two sites it is on the one that is lowest at a charge of +1, by 0.10 eV in PBEsol. Its other charges were started only there, and on another site its levels may differ.", "The 4f electrons of Nd are held in the core, so any band edge, level or trapping that they would bring is left out.", "Only the nearest neighbours are listed, so longer bonds may be left out.", "A shallow level's depth isn't the hybrid's own, since the model takes its mass and permittivity from the study in r²SCAN.", "The remaining notes are on the crystal's structure and ground state.", "The gap in r²SCAN+rVV10 is typically 20 to 30% too narrow, by our tests."], "structure": {"cell": {"a": 4.284, "b": 16.198, "c": 7.205}, "sites": [["Ca", "4a", 0, 0.0345, 0], ["Ca", "4a", 0, 0.2013, 0.3364], ["Mg", "4a", 0, 0.4022, 0.157], ["As", "4a", 0, 0.1767, 0.7513], ["As", "4a", 0, 0.4383, 0.7918]], "relaxed_in": "r²SCAN+rVV10", "starting_structure": "a calculated one, made by putting other elements into a structure from the Materials Project or the Crystallography Open Database and relaxing it with the learned potential PET-OMat"}, "values": {"host_band_gap_eV": 1.9, "stable_charges": [1, 0], "transition_levels": [{"charges": "+1/0", "above_valence_band_eV": 1.87, "below_conduction_band_eV": 0.02, "kind": "shallow donor"}]}, "ground_state": {"method": "r²SCAN+rVV10", "program": "our DFT code", "energy_above_hull_meV_per_atom": 0, "magnetic_order": "none"}, "notes_on_the_results": {"notes": ["VASP then ran HSE06 on three of the defect's structures and on the perfect cell, with the atoms held. Those are the states that were stable in r²SCAN or might become so, and the hybrid hasn't tested any other charge. The valence-band top is the perfect cell's highest level, moved by r²SCAN's step from its k-point to the true top, and the gap of 1.9 eV is HSE06's by our DFT code.", "As the Fermi level rises through the gap, the defect's charge goes from +1 to 0. (+1/0) is shallow: no deeper state of its electron was found, and a hydrogen-like model with a calculated band mass of 0.37 free-electron masses binds it by roughly 0.023 eV. No negative state was found to be stable in the gap (though the crossing (+1/−1) lies only 0.22 eV inside the conduction band).", "Counting from the valence-band top, the study from r²SCAN+rVV10's energies, in the same gap, has (+1/0) at 1.86 eV.", "At a charge of +1, it has 5 As at 2.96 to 3.08 Å, 3 Mg at 3.55 to 3.61 Å and 1 Ca at 3.65 Å, where Ca had 5 As at 2.98 to 3.13 Å, 3 Mg at 3.50 to 3.57 Å and 1 Ca at 3.63 Å."]}, "run_times": {"this_property": ["Our DFT code, r²SCAN single point, 2 runs (10 atoms): 10 s (48 k-points) and 23 s (162 k-points) on 4 vCPUs (AMD EPYC).", "Our DFT code, r²SCAN single point with band energies, 4 runs (10 atoms, 48 k-points): from 9 s (bands at 7 k-points) to 32 s (bands at 67 k-points) on 4 vCPUs (AMD EPYC), summing to 66 s.", "Our DFT code, HSE06 single point with band energies (10 atoms, 48 k-points, bands at 2 k-points): 75 s on 16 vCPUs (AMD EPYC).", "Our DFT code, r²SCAN single point with band energies (10 atoms, 80 k-points, bands at 4 k-points): 14 s on 4 vCPUs (AMD EPYC).", "Our DFT code, r²SCAN DFPT Γ-point phonons, permittivity and Born charges with their ground state (10 atoms, 60 k-points, further k-points of its own for the field's response): 41 s on 16 vCPUs (AMD EPYC).", "pydefect, finite-size charge corrections, 28 runs: 2 to 4 s each on 4 vCPUs, summing to 62 s.", "Its runs, timed or not, include those on the perfect crystal, and the semilocal search for the defect's structures."]}}